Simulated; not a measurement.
{"formula": "RbAgMoCl6", "space_group": "P312", "property": "refractive index and optical absorption", "method": {"name": "r²SCAN+U+rVV10 by independent particles, moved to HSE06's gap, without excitons, local fields, phonons or spin–orbit coupling", "program": "dft", "known_error": "We have no test on magnets, and in our tests on 54 other crystals with direct gaps over 1.2 eV, it missed the refractive index measured below the gap by 3% on average."}, "notes": ["The onsets share the error of HSE06's gap. In our one test on a magnet of a 4d or 5d metal HSE06's gap was about 2 eV wider than the measured one, and in 44 magnetic insulators of 3d metals it missed by 0.7 eV on average.", "The remaining notes are on the crystal's structure and ground state.", "r²SCAN+U+rVV10 can choose the wrong magnetic order, or give one to a crystal that really has none."], "caution": "Some of these results are doubtful; see the notes after them.", "values": {"refractive_index_at_long_wavelengths": 1.98, "electronic_permittivity": 3.9, "refractive_index_at_589_nm": 1.88, "refractive_index_at_589_nm_by_polarisation": {"across c": 1.91, "along c": 1.84}, "birefringence_at_long_wavelengths": 0.273, "birefringence_at_589_nm": 0.069, "abbe_number": null, "onset_of_direct_absorption_at_1_per_μm_eV": 1.31, "onset_above_band_gap_eV": 0.17, "onset_of_direct_absorption_at_10_per_μm_eV": 1.4, "direct_absorption_at_589_nm_per_μm": 1.3, "efficiency_of_an_ideal_solar_cell_0.5_μm_thick_by_direct_absorption_percent": 22.7}, "structure": {"cell": {"a": 6.717, "c": 6.957}, "sites": [["Rb", "1a", 0, 0, 0], ["Ag", "1d", "1/3", "2/3", 0.5], ["Mo", "1f", "2/3", "1/3", 0.5], ["Cl", "6l", 0.3818, 0.0353, 0.7007]], "relaxed_in": "r²SCAN+U+rVV10 (U = 2.7 eV on Mo)", "starting_structure": "a calculated one from the Alexandria database"}, "ground_state": {"method": "r²SCAN+U+rVV10", "program": "dft", "energy_above_hull_meV_per_atom": 78, "magnetic_order": "ferromagnetic", "kind_of_order_is_decided_in_this_method": false}, "notes_on_the_results": {"notes": ["Every transition is moved up by 1.02 eV, which makes the least direct gap 1.31 eV, as in HSE06. The band gap in HSE06 is 1.14 eV, and without phonons nothing is absorbed between the two.", "The transition across r²SCAN+U+rVV10's least direct gap, at Γ, is weak: its Kane energy 2|p|²/m is 0.13 eV, as a mean over polarisations (0.20 across c and 0.00 along c). That is summed over the 2 transitions within about 0.03 eV of the lowest. No transition at that point up to 3.0 eV higher has a mean Kane energy of 1 eV. But absorption is strong just above that gap, so the transition across the least direct gap doesn't describe the edge.", "Some polarisation reaches 1 per μm at 1.31 eV, and at 1.55 eV all of them do, a spread of 0.24 eV. By axis, it is first reached at 1.31 eV across c and 1.55 eV along c.", "Up to 8 eV, the mean ε₂, smoothed by 0.1 eV, has 8 peaks, of which the lowest in energy and the most prominent are 3.3 at 1.5 eV, 3.0 at 6.3 eV, 3.2 at 7.0 eV and 3.8 at 7.8 eV.", "Light of 589 nm lies above the direct gap, so the index there is the real part of a complex one, which we haven't tested and which can change fast with the wavelength. The mean index rises by 0.2112 from 656 to 486 nm, for an Abbe number of 4.2, which doesn't count, since the crystal absorbs at or near those wavelengths.", "Sunlight (AM1.5G) offers 43.0 mA/cm² above the band gap of 1.14 eV, of which a film 500 nm thick on a mirror, with no reflection at its front, absorbs 29.5 by direct transitions. With only the radiative loss of a perfect absorber with that gap, a film's efficiency would be 22.7%. That is as uncertain as the absorption near the edge.", "The shift exceeds the gap that it corrects, so the strength of the absorption near the edge is uncertain. Where that absorption is strong, the index is uncertain too, even at long wavelengths. In a magnet one shift for all transitions is crude, and those within an ion's own shell, which colour many such crystals, are missing.", "The remaining notes are on the crystal's structure and ground state.", "The magnetic order is undecided, since the lowest states are too close to rank with confidence.", "The gap depends on the order: in r²SCAN+U+rVV10 and on the same k-points, another state, with opposed spins and no net moment, has a gap that is 0.06 eV wider.", "The gap in r²SCAN+U+rVV10 may be too narrow, but a U on Mo or W can also open a gap in a crystal that is really a metal."]}, "run_times": {"this_property": ["HSE06 single point with band energies (9 atoms, 3×3×3 k-mesh, bands at 6 k-points, spin-polarised): 30 s on 16 vCPUs (AMD EPYC).", "r²SCAN+U+rVV10 single point with independent-particle optics (9 atoms, 150 k-points, 75-point k-mesh for the optics, 96 bands, k·p interpolation between the k-points, spin-polarised): 1.8 min on 4 vCPUs (Intel Xeon).", "r²SCAN+U+rVV10 single point with independent-particle optics (9 atoms, 150 k-points, 1 k-point for the optics, 18 empty bands, spin-polarised): 2.0 min on 4 vCPUs (Intel Xeon).", "Together these used 23 vCPU-minutes."]}}